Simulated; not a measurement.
{"film": "amorphous In–Ga–Zn oxide (In:Ga:Zn = 2:3:1)", "defect": "an oxygen vacancy", "method": "Plane-wave PAW DFT in VASP 6.6.1, with the potentials In_d, Ga_d_GW, Zn, O and H, at 450 eV, in a periodic amorphous cell of about 72 metal atoms, made self-consistent at the one k-point (¼, ¼, ¼). Each run begins with a rough one in PBEsol, which in a charged cell gives a BRMIX warning, as it starts from neutral atoms. Every run is a single point at a structure that r²SCAN relaxed in our DFT code, in a cell that a learned potential had quenched. A defect's structure is a minimum from a search about one site. It needn't be the lowest there, nor its charge the stable one. The cell has one defect for about 100 O, and a uniform background cancels any charge. Its O are matched to the perfect film's by the least movement, which also names any vacant site, and a distance from the defect is from the nearest of that site and its H. r²SCAN and LAK are meta-GGAs, and HSE06 is a screened hybrid. A quadrupole coupling, as NMR sees it, is C_Q = eQV_zz/h, where V_zz is the largest principal value in size of the electric field gradient at the nucleus, with the atoms at rest and no spin. η is that tensor's asymmetry, from 0 to 1, and near 1 the sign of C_Q means little. Q is 2.85783 for ²H, −25.58 for ¹⁷O, 772 for ¹¹⁵In, 107 for ⁷¹Ga and 122 for ⁶⁷Zn, in mb (Pyykkö, Mol. Phys. 116, 1328, 2018), the last good to 8%. The cores are frozen, so their polarisation is left out. The atoms described are any H, any hydroxyl's O, the nearest metal to any H on metal and, where electrons are trapped, the nearby metal or pair of metals whose spheres gain most s electrons in r²SCAN. Beside an H, those must also match the metals that hold the electrons in our DFT code. If that leaves no O or no metal, the most changed one is added, which is that within 4 Å whose 1s level the defect moves most, up or down. In, Ga and Zn count as bonded to O within 2.65, 2.35 and 2.5 Å, and to H within 2.45, 2.2 and 2.25, and H to O within 1.3.", "film's_making": "The film is modelled by 8 cubic, periodic and stoichiometric cells of 174 atoms, with no surface and no hydrogen of their own. A learned potential cooled each from a melt, at 10 K/ps from 1,900 to 700 K, at no pressure. r²SCAN relaxed the cells to zero pressure, though a cube keeps a shear stress of about 1 GPa, and aged them: it put a vacancy (neutral, and +2) or a proton at each O, or a hydride beside each metal atom, relaxed, undid that and relaxed again, and kept any form that was over 0.04 eV lower with no O–O or metal–metal bond. A wider search can still find lower ones. A sputtered or ALD film isn't made so, and its structure may differ.", "known_errors": "Against PySCF's r²SCAN with all electrons in 11 small molecules, the gradients at In, Ga and Zn were on average 10 to 12% too small with the usual potentials, and 2 to 4% with semicore ones, which free the next s and p shells. With either they were about 4% too small at O, and 3% too large at H. In four cells of amorphous InGaZnO₄, semicore potentials raised In's by 10%, Ga's by 9% and Zn's by 4%. No value here is corrected for that. In five defects' cells with the usual potentials, a cutoff of 600 eV or four k-points moved an element's in r²SCAN by under 1% on average. No larger cell was tried, and no second code has repeated a film.", "lab_check": "Against seven measured couplings of Zn, Ga and O in crystalline oxides and hydroxides, r²SCAN's median miss was 20%, which misses our bar of 15%, LAK's 20% and HSE06's 18%. r²SCAN's were 20 to 26% too small at three Ga, 43% at the one Zn, and up to 17% too large at three O. With semicore potentials, which we tried afterwards, its median miss was 18%. We found none at In or H, or in a film.", "series": "Quadrupole couplings: oxygen vacancies in amorphous In–Ga–Zn oxide (In:Ga:Zn = 2:3:1)", "cell": {"name": "cell 3, site 127", "atoms_with_no_defect": "In24 Ga36 Zn12 O102", "side_Å": 12.95, "film's_density_g/cm³": 5.81}, "charge": "0", "metals_about_the_vacant_site_in_the_perfect_film": "InGa2Zn", "atoms_within_4_Å_of_the_defect_or_described_below,_by_their_numbers_in_this_cell,_xyz_in_Å": "the vacant site: 0.00 0.00 0.00; In 4: 0.98 -0.84 -0.88; Ga 44: -1.51 -0.02 -0.77; Ga 37: 0.04 2.00 1.13; O 92: -1.35 2.26 -0.07; O 126: -0.28 0.86 2.49; O 158: -2.67 0.22 0.71; Zn 67: -0.76 -1.00 2.51; O 86: 0.25 -2.87 -0.49; O 153: 2.47 0.58 -1.57; O 75: 1.66 2.62 0.41; O 87: 0.29 -1.07 -2.96; O 143: -2.49 -1.57 -1.17; O 171: -1.92 1.02 -2.36; O 103: 2.60 -1.92 0.11; O 74: 0.81 -2.13 2.35; O 166: 0.49 2.32 -2.46; Ga 29: 2.00 2.36 -1.47; Ga 50: -1.15 2.84 -1.86; Ga 24: 1.38 -3.24 0.91; Ga 46: -3.35 1.98 0.53; O 119: -2.21 -2.21 2.42; In 6: -1.48 -3.45 -1.36; In 12: -3.47 -1.83 0.74", "nuclei": [{"nucleus": "¹⁷O of atom 126", "is": "the most changed O within 4 Å", "neighbours_(and_how_many_O_each_metal_has)": "Ga at 1.81 Å (4 O), Ga at 1.87 Å (4 O), Zn at 1.92 Å (4 O)", "from_the_defect_Å": 2.65, "in_the_perfect_film": "Ga at 1.82 Å (4 O), Ga at 1.85 Å (5 O), Zn at 1.94 Å (4 O)", "moved_from_there_Å": 0.1, "in_the_perfect_film_in_r²SCAN": {"C_Q_MHz": -4.42, "η": 0.99}, "C_Q_MHz": {"r²SCAN": 5.26, "LAK": 4.91, "HSE06": 5.41}, "η": {"r²SCAN": 0.75, "LAK": 0.77, "HSE06": 0.76}}, {"nucleus": "¹¹⁵In of atom 4", "is": "a metal with a share of the trapped electrons", "neighbours": "O at 2.17, 2.18, 2.19 and 2.20 Å; nearest metal Ga at 2.63 Å", "from_the_defect_Å": 1.56, "in_the_perfect_film": "O at 2.12, 2.12, 2.14, 2.14, 2.22 and 2.36 Å; nearest metal Ga at 3.06 Å", "moved_from_there_Å": 0.64, "s_electrons_gained_in_r²SCAN": 0.13, "in_the_perfect_film_in_r²SCAN": {"C_Q_MHz": 224, "η": 0.24}, "C_Q_MHz": {"r²SCAN": 205, "LAK": -213, "HSE06": -219}, "η": {"r²SCAN": 0.97, "LAK": 0.94, "HSE06": 0.98}}, {"nucleus": "⁷¹Ga of atom 44", "is": "a metal with a share of the trapped electrons", "neighbours": "O at 1.88, 1.90 and 1.95 Å; nearest metal In at 2.63 Å", "from_the_defect_Å": 1.7, "in_the_perfect_film": "O at 1.83, 1.88, 1.88 and 1.88 Å; nearest metal Ga at 3.01 Å", "moved_from_there_Å": 0.19, "s_electrons_gained_in_r²SCAN": 0.07, "in_the_perfect_film_in_r²SCAN": {"C_Q_MHz": 14.4, "η": 0.15}, "C_Q_MHz": {"r²SCAN": -13.1, "LAK": -14.6, "HSE06": -13.7}, "η": {"r²SCAN": 0.41, "LAK": 0.39, "HSE06": 0.41}}], "other_atoms_within_4_Å": {"columns": "the atom (and its neighbours), its distance from the defect in Å, C_Q in MHz in the perfect film in r²SCAN, the same here in r²SCAN, LAK and HSE06, and η here in r²SCAN", "rows": ["Ga 37 (4 O, was 5 O) 2.30 -11.8 -16.9 -17.0 -17.6 0.71", "O 92 (Ga4) 2.63 2.67 3.44 3.37 -3.49 0.99", "O 158 (InGa2) 2.78 3.81 3.66 3.45 3.86 0.52", "Zn 67 (4 O) 2.80 21.8 39.1 39.8 39.5 0.52", "O 86 (In2Ga) 2.92 4.38 4.29 3.94 4.56 0.74", "O 153 (InGa2) 2.98 5.75 5.78 5.34 6.00 0.37", "O 75 (Ga3) 3.13 6.05 6.28 5.85 6.50 0.25", "O 87 (In2Ga) 3.16 3.79 4.68 4.26 4.94 0.31", "O 143 (In2Ga) 3.17 -2.14 1.85 -1.72 2.00 0.93", "O 171 (InGa3) 3.21 3.25 2.52 2.38 2.59 0.53", "O 103 (InGaZn2) 3.24 -0.94 -0.95 -0.97 -1.02 0.57", "O 74 (Ga2Zn) 3.28 4.87 5.53 5.19 5.73 0.52", "O 166 (InGa2) 3.41 4.95 4.84 4.47 5.05 0.63", "Ga 29 (4 O) 3.43 12.7 17.2 17.2 18.0 0.75", "Ga 50 (5 O) 3.59 17.0 12.3 12.5 12.8 0.79", "Ga 24 (5 O) 3.64 -11.5 9.5 9.5 10.0 0.28", "Ga 46 (5 O) 3.93 -14.6 -13.2 -13.2 -13.7 0.67", "O 119 (In2Zn2) 3.95 -1.91 1.33 1.31 1.39 0.10", "In 6 (6 O) 3.99 231 245 244 257 0.98", "In 12 (5 O, was 6 O) 3.99 -196 -151 -151 -159 0.44"]}, "run_times": ["r²SCAN ground state, with core levels and field gradients, in VASP, 2 runs (173 to 174 atoms): 784 to 871 s each on 16 vCPUs (AMD EPYC).", "LAK ground state, with core levels and field gradients, in VASP (173 atoms): 975 s on 16 vCPUs (Intel Xeon).", "HSE06 ground state, with core levels and field gradients, in VASP (173 atoms): 4,465 s on 16 vCPUs (Intel Xeon)."]}